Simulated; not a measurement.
{"property": "capture of carriers at a defect's level", "host": "β-Ga₂O₃", "formula": "Ga2O3", "space_group": "C2/m", "defect": "Mg on a site of Ga next to Si on a site of Ga", "symbol": "Mg_Ga–Si_Ga", "level": "(+1/0)", "lies_on": "site 1 of Ga's 2 kinds (4 O at a mean 1.84 Å in the crystal) and site 2 of Ga's 2 kinds (6 O at a mean 2.00 Å in the crystal)", "series": ["Capture at the levels of Mg_Ga–Si_Ga in β-Ga₂O₃", "Capture at the (+1/0) level of Mg_Ga in β-Ga₂O₃, alone and with a neighbouring defect", "Capture at the (+1/0) level of Si_Ga in β-Ga₂O₃, alone and with a neighbouring defect"], "method": "Every value is calculated by DFT, and not measured, in our plane-wave PAW DFT code. Each is under its method's name: the screened hybrid HSE06; DD-r²SCAN, which is r²SCAN with a share of 1/ε∞ = 0.265 of unscreened exact exchange; the middle-range hybrid HISS; or plain r²SCAN, whose gap is too narrow. The cell has 170 sites, on r²SCAN's lattice, with one mean-value k-point and smooth cutoffs centred on 510 eV (HSE06 and HISS) and 540 eV (DD-r²SCAN and r²SCAN). Each charge's start came from a search of many sites, shapes and spins in r²SCAN and HSE06, on an earlier build. HSE06 relaxed those starts. To find two states that a downhill path joins, one charge's structure is then given the other charge and relaxed. Each method relaxed both states at those spins, and followed each along the line through the minima, with closed shells kept unpolarised. Lower electronic states were searched for at both minima's structures, and not at the other points. The points take a looser SCF tolerance than the default, which moved a test's energy by under 0.2 meV. Where the carrier leaves its orbital on the defect, the difference of the two curves is extended as a straight line. Levels have Kumagai and Oba's correction (Phys. Rev. B 89, 195205), and count from that method's own band edges. The ions beyond the cell are added, as a second vibration that a point charge displaces, to the relaxation energies, Huang–Rhys factors, light, barriers and cross-sections. Cross-sections follow Alkauskas, Yan and Van de Walle (Phys. Rev. B 90, 075202), on each method's anharmonic curves. All take HSE06's electron–phonon coupling with the bands within 26 meV of the edge, uncorrected for the cell's charge, and a point charge's Sommerfeld factor at HSE06's harmonic mean mass. That analysis is by our own code. There is no spin–orbit coupling, dispersion term, vibrational entropy or narrowing of the gap by vibrations.", "lab_check": {"result": "This kind missed most of the marks that were set before it was compared with measurements. Only its levels passed. The figures are HSE06's, mostly for Si, Ge and GaN, and no gate oxide or silicon nitride was checked.", "levels": "Passed in HSE06 and DD-r²SCAN, and missed in the other two. 55 of 57 were found, and missed by 0.13 eV on average (10% of the gap), and by up to 0.67. DD-r²SCAN's missed by 0.13, HISS's by 0.18 and r²SCAN's by 0.28. Differences within a host missed by 0.14 eV, which is 90% of their mean size, though those over 0.2 eV had the right sign in 93% of pairs. The only three in oxides (Ga₂O₃ and ZnO) were all about 0.4 eV too shallow (34 to 71% of their depth). HSE06's gaps of GaN and AlN are 8% too narrow, and the other hybrids' 5 to 16% too wide. Oxides' gaps may be further off.", "relaxation_energies": "Missed. 20 were too large by 0.17 eV on average (53% of the measured mean), as an offset and not a factor, and the other hybrids' were larger still. In GaN about 0.07 eV of that comes from how the measured ones are defined. Changes within a host were good to 28%, and those over 0.1 eV had the right sign in 96% of pairs. Ten phonon energies were 37% too low, largely as they leave out the ions beyond the cell.", "light": "Missed. All 16 energies were too low, by 0.45 eV on average (17%; DD-r²SCAN's missed by 12% and HISS's by 11%) and by up to 1.3 in ZnO, though changes over 0.2 eV within a host all had the right sign. Ten widths in GaN were within 11% on average, but their order was unreliable.", "cross_sections": "Missed badly. 30 of 44 got a value. The 16 that release under three times their relaxation energy were off by a median factor of 10, and by up to 10⁵. The other 14 were off by a median factor of about 6,000, and by up to 10¹⁰ or more, nearly all too low, as were all 7 at attractive centres.", "barriers": "Missed. The cross-sections' own had a value for only 11, which missed by 0.02 eV on average, or as much as their size. Of the 16 classical barriers on the curves, 8 were under 0.1 eV, and the rest were 0.12 to 2.3 eV. So a high barrier or a small cross-section here doesn't show that the real capture is slow."}, "known_error": "A random sample, of 69 levels of 25 defects, was repeated in HSE06 in a cell about twice as large, at one k-point. In gaps over 2 eV the levels moved by 0.3% of the gap on average, the relaxation energies by 1.5% of their mean and the barriers by 5% of theirs. In narrower gaps those were 1.3%, 7% and 27%, the last mostly in a few cases. Cross-sections typically moved under twofold, but at worst by over 10⁵ (in Ge). By the later, fuller set of those repeats, about one in nine distances between the minima, and one in seven Huang–Rhys factors, moved by 10% or more. Searching 26 crossings in all coordinates changed their barriers by about 20% of their mean, and lowered 5 by over 0.1 eV. In a small cell, VASP's HSE06 repeated 172 sums of the two relaxation energies to 0.3% of their mean in the wider gaps, and to 0.5% in the narrower. In one more it ended in another electronic state, and was 55% higher. A barrier that rests on an extended curve is rough. Searching 61 defects again, with three times the random moves, found a lower state at 7 of their 183 stable charges (4%).", "definitions": "Q is the mass-weighted distance along the straight line from the higher charge's minimum (x = 0) to the lower's (x = 1). A charge's relaxation energy is its energy at the other's structure above its own minimum. Its phonon energy is from the cell's curvature along Q about that minimum, and its Huang–Rhys factor counts the phonons in its relaxation. A barrier on the curves is the least classical energy at which the two states meet, with the carrier at its band's edge. Tunnelling or a crossing off the line can make a real activation energy far lower, and a repulsive centre's field adds to it. Marcus's is (released − λ)²/4λ, for the mean relaxation energy λ, where the two are within twofold. A capture is inverted if it releases more than the final charge's relaxation energy. Light's energies are vertical ones, between the level and that band's edge. They're given where they lie in the gap and both charges keep the carrier on the defect, and don't show that it glows. A width is at half height, for a Gaussian. It takes one vibration along the line for all those in the cell, and so is narrower than they would give wherever soft and stiff ones both take part. A cross-section is for direct capture by many phonons alone, into one final structure, and is the coefficient over √(3kT/m), with the density-of-states mass. It leaves out capture through excited or hydrogen-like states, other vibrations, Auger capture and light, so a real one can be far larger. The carrier is taken to be in its band, though many oxides trap holes by themselves. A host's atom between the sites, with an empty site beside it, has sometimes just swung aside by about 1 Å, with its bonds whole. A small v is a vacancy.", "notes_with_values_in_HSE06_unless_they_name_another_method": ["In this host HSE06 traps a hole with no defect, about 0.24 eV from its band's edge. So a defect binds one only by as much as its level is deeper than that.", "Some of these results are doubtful; see the notes after them."], "band_gap_eV": {"HSE06": 4.21, "DD-r²SCAN": 5.54, "HISS": 5.39, "r²SCAN": 3.02}, "level_above_valence_band_eV": {"HSE06": 0.49, "DD-r²SCAN": 1.28, "HISS": 1.12, "r²SCAN": -0.08}, "distance_between_the_minima_u½Å": {"HSE06": 2.69, "DD-r²SCAN": 2.81, "HISS": 2.89, "r²SCAN": 0.65}, "longest_move_of_an_atom_Å": {"HSE06": 0.2, "DD-r²SCAN": 0.22, "HISS": 0.22, "r²SCAN": 0.03}, "part_of_each_relaxation_energy_from_ions_beyond_the_cell_eV": 0.3, "states": [{"charge": 1, "net_spin_μB": 1, "structure_in_HSE06": "One Mg lies on a 6-fold site of Ga, with 6 O at 2.00 to 2.14 Å. One Si lies on a 4-fold site of Ga, with 4 O at 1.63 to 1.66 Å. Those two atoms are 3.30 Å apart.", "relaxation_is_a_rough_one_from_an_extended_curve_in": "HSE06 and r²SCAN", "relaxation_energy_eV": {"HSE06": 1.11, "DD-r²SCAN": 1.24, "HISS": 1.38, "r²SCAN": 0.35}, "phonon_energy_meV": {"HSE06": 31, "DD-r²SCAN": 32, "HISS": 33, "r²SCAN": 30}, "Huang_Rhys_factor": {"HSE06": 30.0, "DD-r²SCAN": 33.0, "HISS": 37.0, "r²SCAN": 5.4}}, {"charge": 0, "net_spin_μB": 0, "structure_in_HSE06": "One Mg lies on a 6-fold site of Ga, with 6 O at 2.01 to 2.14 Å. One Si lies on a 4-fold site of Ga, with 4 O at 1.63 to 1.66 Å. Those two atoms are 3.35 Å apart.", "relaxation_energy_eV": {"HSE06": 1.36, "DD-r²SCAN": 1.49, "HISS": 1.56, "r²SCAN": 0.38}, "phonon_energy_meV": {"HSE06": 37, "DD-r²SCAN": 38, "HISS": 38, "r²SCAN": 40}, "Huang_Rhys_factor": {"HSE06": 32.0, "DD-r²SCAN": 35.0, "HISS": 37.0, "r²SCAN": 5.7}}], "electron_capture": {"reaction": "Mg_Ga–Si_Ga(+1) + e⁻ → Mg_Ga–Si_Ga(0)", "centre": "attractive", "energy_released_eV": {"HSE06": 3.72, "DD-r²SCAN": 4.26, "HISS": 4.27, "r²SCAN": 3.1}, "barrier_rests_on_an_extended_curve_in": "r²SCAN", "barrier_on_the_curves_eV": {"r²SCAN": "over 2.5"}, "Marcus's_barrier_eV": {"HSE06": 1.25, "DD-r²SCAN": 1.53, "HISS": 1.34, "r²SCAN": "over 2.5"}, "emitted_light_eV": {"HSE06": 2.36, "DD-r²SCAN": 2.77, "HISS": 2.72, "r²SCAN": 2.72}, "its_width_at_0_K_eV": {"HSE06": 0.58, "DD-r²SCAN": 0.6, "HISS": 0.61, "r²SCAN": 0.39}, "absorbed_light_that_frees_the_carrier_eV": {"DD-r²SCAN": 5.5}, "doubts_on_the_cross_section": "The coupling along the line is very weak, as it is where symmetry forbids it, so other vibrations, or a band just past the edge, may carry the capture. An attractive centre often captures much faster through its hydrogen-like states.", "direct_multiphonon_cross_section_at_300_K_cm²": {"HSE06": "under 1e-24", "DD-r²SCAN": "under 1e-24", "HISS": "under 1e-24", "r²SCAN": "under 1e-24"}, "in_HSE06": {"coupling_eV_per_u½Å": 0.0002, "coupling_taken_at": "Mg_Ga–Si_Ga(+1)", "Sommerfeld_factor_at_300_K": 7.7}}, "hole_capture": {"reaction": "Mg_Ga–Si_Ga(0) + h⁺ → Mg_Ga–Si_Ga(+1)", "centre": "neutral", "energy_released_eV": {"HSE06": 0.49, "DD-r²SCAN": 1.28, "HISS": 1.12, "r²SCAN": -0.08}, "barrier_rests_on_an_extended_curve_in": "HSE06, DD-r²SCAN and r²SCAN", "barrier_on_the_curves_eV": {"DD-r²SCAN": 0.0, "HISS": 0.02}, "Marcus's_barrier_eV": {"HSE06": 0.11, "DD-r²SCAN": 0.0, "HISS": 0.02, "r²SCAN": 0.13}, "absorbed_light_that_frees_the_carrier_eV": {"HSE06": 1.85, "DD-r²SCAN": 2.77, "HISS": 2.67, "r²SCAN": 0.3}, "doubts_on_the_cross_section": "A value over 1.1e-14 cm² passes what s-wave scattering allows at 300 K, so it only shows that the capture is very fast.", "direct_multiphonon_cross_section_at_300_K_cm²": {"HSE06": 1.7e-15, "DD-r²SCAN": 6.2e-14, "HISS": 3.7e-14, "r²SCAN": 2.7e-17}, "its_range_among_the_hybrids_in_decades": 1.6, "in_HSE06": {"coupling_eV_per_u½Å": 0.044, "coupling_taken_at": "Mg_Ga–Si_Ga(+1)", "Sommerfeld_factor_at_300_K": 1.0, "coefficient_at_300_K_cm³_per_s": 1e-08, "cross_section_cm²": {"150 K": 7.8e-16, "450 K": 2.7e-15}, "its_activation_energy_near_300_K_eV": 0.03}}, "agreement_between_methods": {"the_level_lies": {"in the gap's lower half": "HSE06, DD-r²SCAN and HISS", "outside the gap": "r²SCAN"}, "the_lower_barrier_on_the_curves_is": {"the hole's": "HSE06, DD-r²SCAN, HISS and r²SCAN"}, "the_electron's_capture_is": {"inverted": "HSE06, DD-r²SCAN, HISS and r²SCAN"}, "the_hole's_capture_is": {"not inverted": "HSE06, HISS and r²SCAN", "inverted": "DD-r²SCAN"}, "range_of_λ_among_the_hybrids_as_percent_of_its_mean": 17}, "atoms_in_HSE06": {"orbital_that_takes_the_carrier": "By Löwdin's projections at x = 0.5 and one k-point, which can make like atoms differ, it has 69% on O9 (mostly p) and 6% on O10 (mostly p), and 4% on the half of the atoms that is furthest from the defect.", "bonds_and_near_distances_that_change_most_Å_from_+1_to_0": ["O9–Ga1 2.091 → 1.893", "Ga1–O13 1.978 → 2.123", "O9–Mg1 2.145 → 2.007", "Ga2–O9 1.921 → 1.800", "O6–Mg1 2.053 → 2.130", "O11–Ga3 2.132 → 2.061"], "columns": "atom | place at x = 0, in Å from the defect's middle | move to x = 1, in Å | moments at x = 0 and 1, in μB | Bader charges likewise", "nearest_atoms": ["Mg1 | 1.44 -0.72 0.36 | 0.04 -0.06 -0.07 | 0.01 0.00 | 1.76 1.76", "Si1 | -1.44 0.72 -0.36 | 0.00 0.00 0.00 | 0.00 0.00 | 3.29 3.29", "O1 | -0.58 -0.65 -0.12 | -0.01 0.01 0.01 | 0.01 0.00 | -1.56 -1.57", "O2 | -1.86 0.73 -1.96 | 0.00 0.00 0.00 | 0.00 0.00 | -1.54 -1.54", "O3 | -0.55 2.08 -0.09 | 0.00 0.00 0.00 | 0.00 0.00 | -1.52 -1.52", "O4 | -2.66 0.72 0.77 | 0.00 0.01 0.00 | 0.00 0.00 | -1.54 -1.54", "O5 | 1.85 0.78 -0.90 | 0.01 0.01 -0.01 | 0.00 0.00 | -1.40 -1.40", "O6 | 1.32 0.81 1.73 | 0.01 -0.01 -0.02 | 0.00 0.00 | -1.39 -1.39", "O7 | 3.40 -0.82 0.99 | 0.02 0.03 0.03 | 0.01 0.00 | -1.39 -1.39", "O8 | 1.30 -2.38 1.68 | 0.01 0.01 0.03 | 0.00 0.00 | -1.39 -1.39", "O9 | 1.74 -2.37 -0.97 | 0.07 0.01 0.07 | 0.82 0.00 | -0.82 -1.40", "Ga1 | 1.45 -3.92 0.41 | 0.02 0.11 -0.14 | 0.01 0.00 | 2.05 2.05", "O10 | -0.42 -3.76 -0.08 | -0.04 -0.03 0.04 | 0.04 0.00 | -1.32 -1.34", "O11 | 3.35 -3.83 0.94 | 0.01 -0.02 0.03 | 0.01 0.00 | -1.34 -1.35", "O12 | 4.22 -0.82 -2.08 | 0.04 0.02 -0.01 | 0.02 0.00 | -1.33 -1.34", "O13 | 1.30 -5.38 1.73 | 0.00 0.01 -0.03 | 0.00 0.00 | -1.35 -1.34", "Ga3 | 3.20 -5.37 2.41 | -0.02 0.02 -0.03 | 0.00 0.00 | 2.05 2.05"]}, "curves_in_HSE06": {"columns": "x | Q in u½Å | the cell's energy in eV above its own minimum, of Mg_Ga–Si_Ga(+1) | of Mg_Ga–Si_Ga(0). Brackets mark a point that the curve leaves out, as one charge's electrons are changing their state there or before it, and a dash one that wasn't obtained.", "points": ["-1.78 | -4.80 | 2.606 | 6.881", "-0.85 | -2.30 | 0.599 | 3.330", "-0.42 | -1.13 | 0.145 | 2.044", "0.00 | 0.00 | 0.000 | 1.064", "0.25 | 0.67 | 0.050 | 0.617", "0.50 | 1.35 | 0.191 | 0.283", "0.75 | 2.02 | (0.377) | 0.073", "1.00 | 2.69 | (0.519) | 0.000", "1.35 | 3.63 | (0.725) | 0.155", "1.68 | 4.53 | – | 0.618", "2.01 | 5.40 | – | 1.420", "2.33 | 6.29 | – | 2.622"]}, "host_crystal": {"primitive_cell_Å": ["0.0000 3.0398 0.0000", "-1.3888 0.0000 5.6410", "6.1283 -1.5199 0.0022"], "supercell_matrix": [[-2, -2, -1], [-4, 1, 0], [1, -1, -2]], "nearest_image_Å": 12.6, "means_over_directions_in_r²SCAN": {"optical_permittivity": 3.78, "static_permittivity": 11.0, "mean_longitudinal_optical_phonon_meV": 80}, "masses_of_one_band_and_valley_in_HSE06": {"electron": {"density_of_states": 0.27, "harmonic_mean": 0.27}, "hole": {"density_of_states": 3.7, "harmonic_mean": 3.6}}}, "notes_on_the_results": {"notes_with_values_in_HSE06_unless_they_name_another_method": ["In HSE06 and DD-r²SCAN the carrier changes its orbital on the defect between the minima. The curves keep to one orbital, so barriers beyond that change are less sure.", "In r²SCAN the level lies outside the gap, so one of the two charges would give up its carrier to a band."]}, "run_times": ["HSE06 relaxation and search for lower electronic states in our DFT code, 3 runs (170 atoms): 30 to 35 s each on one H100.", "HSE06 in our DFT code: both charges' relaxations, the points of both curves, and the searches for lower electronic states (170 atoms): 196 s on one H100.", "HSE06 relaxation of the perfect supercell, and band edges in the primitive cell, in our DFT code (170 atoms): 19 s on one H200.", "HSE06 electron–phonon couplings with the band edges in our DFT code (170 atoms): 155 s on one H100.", "DD-r²SCAN in our DFT code: both charges' relaxations, the points of both curves, and the searches for lower electronic states (170 atoms): 268 s on one H100.", "DD-r²SCAN relaxation of the perfect supercell, and band edges in the primitive cell, in our DFT code (170 atoms): 17 s on one H200.", "HISS in our DFT code: both charges' relaxations, the points of both curves, and the searches for lower electronic states (170 atoms): 310 s on one H100.", "HISS relaxation of the perfect supercell, and band edges in the primitive cell, in our DFT code (170 atoms): 51 s on one H200.", "r²SCAN in our DFT code: both charges' relaxations, the points of both curves, and the searches for lower electronic states (170 atoms): 1,062 s on 32 vCPUs (AMD EPYC 9755).", "r²SCAN relaxation of the perfect supercell, and band edges in the primitive cell, in our DFT code (170 atoms): 20 s on 32 vCPUs (AMD EPYC)."]}